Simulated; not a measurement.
{"property": "local vibrational modes of a defect", "host": "bulk hexagonal BN", "formula": "BN", "defect": "Be on a site of B paired with N on a site of B", "symbol": "Be_B–N_B", "charge": "+1", "space_group_of_the_host": "P6_3/mmc", "series": ["Local modes of N on a site of B paired with another defect, in bulk hexagonal BN", "Local modes of Be_B–N_B in bulk hexagonal BN, by charge", "Local modes of Be_B–N_B(+1) across hosts"], "method": "Every value is calculated by DFT, and not measured, in the plane-wave PAW program VASP 6.6.1, and is in the meta-GGA r²SCAN unless it's under another method's name. The cell has 96 sites, on the measured lattice (Wyckoff, Crystal Structures, volume 1, 1963), with one mean-value k-point, a cutoff of 500 eV and the PAW files B_GW, Be and N_GW_new. Its charge has a uniform background, and its forces no correction for that. Each run began with a rough one in PBEsol, from neutral atoms, whose mismatch in charge can set off a BRMIX warning there. The form and spin that it starts from were the lowest at this charge in HSE06, in a search of many sites, shapes and spins in our DFT code, on an earlier build, in which this charge is stable for some Fermi levels. That leaves out states whose carrier spreads into the host's bands. Such a search misses a lower form in about 4% of cases. r²SCAN relaxed that start, and moved each light atom (N#2 and Be#1) by ±0.02 Å along three axes. The other force constants began as the perfect supercell's in r²SCAN, with guessed springs for new bonds. Those that a local mode needs were then calculated, by further moves along it, until at least 95% of it lay along calculated moves. That analysis is by our own code. To compare methods, the screened hybrid HSE06 and the GGAs PBEsol and RPBE were each set to relax the defect in that cell, and to move one light atom there along its stiffest axis. All keep that one lattice. Each method's own would change its values. There is no dispersion term, spin–orbit coupling, temperature or zero-point expansion of the lattice.", "lab_check": "For modes of heavier atoms, r²SCAN passed a check against 45 measured lines in semiconductors, with none in an oxide. It found no mode for one. Its harmonic values of the rest were 2.0% off on average and 9% at worst, and its changes between defects in one host were 8% off, with the right sign in 269 of the 270 that were over 3%. HSE06 was about 2% off, and PBEsol and RPBE 3 to 4% too low. Over both H and heavier atoms, 45 isotope shifts were 4.6% off. Most of the measured lines were read in abstracts, reviews and tables, and no mode in a gap of the host's bands was among them.", "known_error": "In 95 defects in oxides, nitrides and other crystals with wide gaps, a cell of about twice this size changed local modes by 0.5% on average and 2.6% at most, but for one that relaxed otherwise. A 2×2×2 k-mesh changed those of about 120 defects by 0.2% on average and 3% at most. Harder PAW files at 950 eV changed 115 defects' modes by 0.5% on average and 7% at most. Moving every atom changed three defects' by at most 0.2%. A mode near a band's edge can count as local in one cell and not in another, and one can be missed if it's weakly localised, above all in a gap, or if it lies mostly on a displaced neighbour. Under 1,000 cm⁻¹ HSE06's values, which come from its forces, are now and then rough. ", "definitions": "A local mode here lies outside the perfect crystal's phonon bands (over 1% above their top, or in a gap and 2.5% clear of them), and has at least 30% of its kinetic energy on the light atoms and their neighbours. The defect's other atoms may have modes of their own, which are given apart, and only where they were calculated and lie over 2% above the bands. The point group is that of the atoms within about 3 Å of the defect, to 0.05 Å. Modes that it makes degenerate are given as one, at their mean, since the cell's shape and its k-points can split them, and can lower the point group too. Wavenumbers are harmonic unless they're called anharmonic, and are for each element's commonest isotope. Whether a mode shows in infrared absorption or Raman scattering isn't calculated. A light atom's force constants and own wavenumbers are with every other atom held, along its three principal axes, and aren't lines of a spectrum. Its quartiles are those of the wavenumbers among which its kinetic energy along that axis is shared once all atoms move. Inside the host's bands these are rough, since they rest mostly on the perfect crystal's force constants, and are no sharp lines. A small v is a vacancy.", "structure_in_r²SCAN": {"shape": "One Be lies on a 3-fold site of B, with 3 N at 1.52 to 1.62 Å. One N lies on a 3-fold site of B, with 3 N at 1.30 to 1.36 Å. Those two atoms are 2.56 Å apart.", "point_group": "Cs", "atoms_Å": {"Be#1": "0.000 0.000 0.000", "N#2": "-2.562 -0.041 0.000", "N#3": "-1.455 -0.714 -0.001", "N#4": "-3.751 -0.702 0.000", "N#5": "-2.542 1.324 0.001", "N#6": "-0.011 1.516 0.001", "N#7": "1.301 -0.798 -0.001"}, "largest_force_left_eV/Å": 0.007}, "electrons_in_r²SCAN": {"net_spin_μB": 0, "least_gap_within_one_spin_at_the_k_point_eV": 1.44, "energies_of_other_net_spins_above_it_unrelaxed_eV": {"2 μB": 1.82}}, "top_of_the_host's_phonon_bands_in_r²SCAN": "1541 cm⁻¹, from the force constants of a perfect cell of 168 sites. Those lack the long-range field of the longest longitudinal optical waves, which may lie higher, or in a gap. Without that field a gap among the optical bands can also close, and a mode in it then isn't listed.", "local_modes": "In r²SCAN none was found about N#2 and Be#1, whose motion is shared among the host's own modes, or only weakly localised.", "light_atoms_in_r²SCAN": [{"atom": "N#2", "neighbours_Å": {"N#3": 1.296, "N#4": 1.36, "N#5": 1.364}, "principal_axes": [{"axis": "-0.85 0.53 0.00", "force_constant_eV/Å²": 70.8, "own_wavenumber_cm⁻¹": 1172, "quartiles_cm⁻¹": [670, 1280, 1430]}, {"axis": "0.53 0.85 0.00", "force_constant_eV/Å²": 57.7, "own_wavenumber_cm⁻¹": 1058, "quartiles_cm⁻¹": [680, 1130, 1210]}, {"axis": "0.00 0.00 1.00", "force_constant_eV/Å²": 19.3, "own_wavenumber_cm⁻¹": 612, "quartiles_cm⁻¹": [600, 670, 700]}]}, {"atom": "Be#1", "neighbours_Å": {"N#6": 1.516, "N#7": 1.526, "N#3": 1.621}, "principal_axes": [{"axis": "-0.47 0.88 0.00", "force_constant_eV/Å²": 41.4, "own_wavenumber_cm⁻¹": 1118, "quartiles_cm⁻¹": [680, 1280, 1320]}, {"axis": "0.88 0.47 0.00", "force_constant_eV/Å²": 29.5, "own_wavenumber_cm⁻¹": 943, "quartiles_cm⁻¹": [660, 960, 1130]}, {"axis": "0.00 0.00 1.00", "force_constant_eV/Å²": 4.03, "own_wavenumber_cm⁻¹": 349, "quartiles_cm⁻¹": [220, 420, 420]}]}], "own_wavenumber_of_N#2_along_its_stiffest_axis": {"by_method_cm⁻¹": {"r²SCAN": 1172, "HSE06": 1212, "PBEsol": 1173, "RPBE": 1160}, "methods'_range_as_%_of_their_mean": 4.4}, "bonds_by_method_Å": {"N#2–N#3": {"r²SCAN": 1.296, "HSE06": 1.286, "PBEsol": 1.298, "RPBE": 1.303}, "mean from Be#1 to N#6 and N#7": {"r²SCAN": 1.521, "HSE06": 1.523, "PBEsol": 1.525, "RPBE": 1.522}}, "host_crystal": {"primitive_cell_Å": ["2.5040 0.0000 0.0000", "-1.2520 2.1685 0.0000", "0.0000 0.0000 6.6610"], "supercell_matrices": {"96 sites": [[3, 0, 1], [-3, 0, 1], [-2, -4, -1]]}}, "run_times": ["r²SCAN relaxation, force constants and local modes, in VASP, in the small cell (96 atoms): 1,125 s on 16 vCPUs (AMD EPYC).", "HSE06 relaxation and displacements, in VASP, in the small cell (96 atoms): 1,427 s on 16 vCPUs (AMD EPYC).", "PBEsol relaxation and displacements, in VASP, in the small cell (96 atoms): 280 s on 16 vCPUs (AMD EPYC).", "RPBE relaxation and displacements, in VASP, in the small cell (96 atoms): 185 s on 16 vCPUs (AMD EPYC).", "r²SCAN single point at another spin, in VASP, in the small cell (96 atoms): 219 s on 16 vCPUs (AMD EPYC)."]}